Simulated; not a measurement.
{"formula": "CuGaSe2", "space_group": "I-42d", "property": "relaxed structure and ground state", "method": {"name": "rVV10", "program": "VASP 6.6.1", "in_general": "The crystal is relaxed with density functional theory in VASP, a plane-wave PAW code, using rVV10, a nonlocal van der Waals functional, with spin. DFT starts from a learned potential's guess (PET-MAD or PET-OMat) where that lies near the starting structure, and from the starting structure too where the guess goes far. A few collinear magnetic orders are tried wherever a moment survives, and the relaxation keeps the starting symmetry unless such an order lowers it. All this is at 0 K, for perfectly ordered crystals, without zero-point energy, spin–orbit coupling or a Hubbard U. VASP gives the energies, forces and stresses, and our own optimiser moves the atoms and the cell, with the stress corrected for the finite cutoff."}, "values": {"volume_Å3_per_atom": 23.15, "density_g_per_cm3": 5.22, "formation_energy_eV_per_atom": -0.441, "band_gap_eV": 0.0, "magnetic_order": "none"}, "structure": {"cell": {"a": 5.714, "c": 11.343}, "sites": [["Cu", "4a", 0, 0, 0], ["Ga", "4b", 0, 0, 0.5], ["Se", "8d", 0.2432, 0.25, 0.125]], "relaxed_in": "rVV10", "starting_structure": "a measured one from the Crystallography Open Database", "before_relaxation": {"space_group": "I-42d", "cell": {"a": 5.619, "c": 11.026}, "sites": [["Cu", "4a", 0, 0, 0], ["Ga", "4b", 0, 0, 0.5], ["Se", "8d", 0.2506, 0.25, 0.125]]}}, "measured": ["Measured at 293 K: a = 5.619 Å and c = 11.026 Å (Souilah et al., Journal of Solid State Chemistry, 2010; COD 1563485). The relaxed volume is 6.4% larger. In the measured cell, the relaxed fractional coordinates put every atom within 0.05 Å of its measured place."], "notes_on_the_results": {"notes": ["Relaxed CuGaSe₂: space group I-42d, 8 atoms in the primitive cell, 23.15 Å³ per atom, 5.22 g/cm³", "Neighbours: Cu has 4 Se at 2.45 Å [CuSe₄ tetrahedron]. Ga has 4 Se at 2.49 Å [GaSe₄ tetrahedron]. Se has 2 Cu at 2.45 Å and 2 Ga at 2.49 Å.", "Formation energy: −0.441 eV per atom, from fcc Cu (space group Fm-3m), α-Ga (space group Cmce) and trigonal Se (space group P3_121).", "Magnetism: no moments. No lower state came from starting with parallel spins.", "Band gap (rVV10): none, or under 0.05 eV, as the valence and conduction bands touch or nearly do. They are at most 0.01 eV apart, and the search goes no further. The density of states at the Fermi level, averaged over about 0.1 eV, is under 0.02 per eV per atom."]}, "run_times": {"this_calculation": ["VASP, rVV10 single point, 4 runs (8 atoms): from 23 s (147 k-points, light settings) to 64 s (245 k-points) on 16 vCPUs, summing to 2.5 min.", "The learned potential PET-OMat, finite-difference Hessian to precondition DFT's relaxation (8 atoms): 9 s on 4 vCPUs (AMD EPYC).", "VASP, rVV10 relaxation (8 atoms, 147 k-points, 3 steps): 97 s on 16 vCPUs (AMD EPYC).", "VASP, rVV10 single point with band energies (8 atoms, 245 k-points, bands at 296 k-points): 2.5 min on 16 vCPUs (Intel Xeon).", "Together these used 1.8 vCPU-hours."]}}